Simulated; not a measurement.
{"formula": "BP", "space_group": "F-43m", "property": "vacancy", "of": {"defect": "B vacancy", "charge": 0}, "method": {"name": "r²SCAN supercell, relaxed in a fixed cell", "program": "dft", "known_error": "In 25 pure metals the vacancy's energy was 0.3 eV from the measured one on average and up to 1.1 eV off, and five vacancies other than O's in compounds with a gap were 0.2 to 1.1 eV too low; no alloy or metallic compound was checked, and of magnetic compounds only two oxides, whose O vacancies were 0.3 and 0.9 eV too high."}, "notes": ["It is in a supercell of 72 atoms that repeats every 10.1 Å.", "In the compound the chemical potential of B is at most its element's, and wherever it is lower, the vacancy costs less by as much.", "Only the neutral defect was calculated, though in a crystal with a gap a charged one may cost less.", "The remaining notes are on the crystal's structure and ground state.", "The gap in r²SCAN is typically 20 to 30% too narrow, by our tests."], "structure": {"cell": {"a": 4.537}, "sites": [["B", "4a", 0, 0, 0], ["P", "4c", 0.25, 0.25, 0.25]], "relaxed_in": "r²SCAN", "starting_structure": "a measured one from the Crystallography Open Database"}, "values": {"formation_energy_with_its_atom_put_in_its_element_eV": 4.35, "the_same_with_no_atom_moved_eV": 4.38, "element_as": "α-rhombohedral B (space group R-3m)", "change_of_net_moment_muB": 3.0}, "ground_state": {"method": "r²SCAN", "program": "dft", "energy_above_hull_meV_per_atom": 0, "magnetic_order": "none"}, "notes_on_the_results": {"notes": ["Relaxing moves the nearest atoms: 4 P by 0.04 Å outwards.", "The crystal's gap in r²SCAN is 1.41 eV, and the vacancy leaves 3.0 empty states in it, about 0.7 eV above the valence band.", "A learned potential (PET-OMat) gave DFT its first guess, and found no other low minimum by pushing the atoms around this vacancy. A further starting structure for DFT had a new bond between two of the vacancy's anions. That gave no clearly lower form."]}, "run_times": {"this_property": ["The learned potential PET-OMat, relaxations of a supercell with a vacancy (71 atoms, 1 defect position): 28 s on 16 vCPUs (Intel Xeon).", "r²SCAN relaxation in a fixed cell, 5 runs (9 k-points): from 13 s (71 atoms, 5 steps) to 31 s (71 atoms, spin-polarised, 5 steps) on 16 vCPUs (AMD EPYC), summing to 1.8 min.", "r²SCAN single point, 10 runs (71 atoms, spin-polarised): from 15 s to 28 s (both of those: 9 k-points) on 16 vCPUs (AMD EPYC), summing to 3.8 min.", "r²SCAN single point, 2 runs (2 atoms): 4 s (324 k-points) and 7 s (972 k-points) on 4 vCPUs (AMD EPYC).", "Together these used 97 vCPU-minutes.", "Its runs, timed or not, include those on the perfect crystal, but not any shared ones behind its element's energy."]}}